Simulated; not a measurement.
{"formula": "Ca6PdIn3", "space_group": "P2_1/m", "property": "plasma frequency and Fermi velocity", "method": {"name": "r²SCAN", "program": "The DFT code and BoltzTraP2 26.3.1", "known_error": "In our tests on 28 metals, its plasma frequencies missed the measured ones by 13% in the median and were mostly too high, most of all in the magnets Fe and FeSn, at 1.7 and 2.6 times the measured."}, "notes": ["BoltzTraP2 interpolated the bands from 1992 irreducible k-points. The sums over the Fermi surface are at 300 K, without spin–orbit coupling. The plasma frequency is Drude's, unscreened. All electrons are taken to have one mean free path λ, which isn't calculated. Correlations that make electrons heavier are left out."], "structure": {"cell": {"a": 9.411, "b": 5.347, "c": 12.311, "beta": 111.34}, "sites": [["Ca", "2e", 0.0222, 0.25, 0.4204], ["Ca", "2e", 0.266, 0.25, 0.999], ["Ca", "2e", 0.3688, 0.25, 0.3616], ["Ca", "2e", 0.378, 0.25, 0.6552], ["Ca", "2e", 0.6537, 0.25, 0.164], ["Ca", "2e", 0.8148, 0.25, 0.8453], ["Pd", "2e", 0.5372, 0.25, 0.9089], ["In", "2e", 0.0692, 0.25, 0.7222], ["In", "2e", 0.7354, 0.25, 0.5253], ["In", "2e", 0.9876, 0.25, 0.1375]], "relaxed_in": "r²SCAN", "starting_structure": "a calculated one from the Alexandria database"}, "values": {"plasma_frequency_eV": 1.56, "rms_fermi_velocity_1e5_m_per_s": 2.45, "resistivity_times_mean_free_path_1e-16_ohm_m2": 54.4, "lowest_plasma_frequency_eV": 1.11, "highest_plasma_frequency_eV": 2.07, "resistivity_times_mean_free_path_along_best_axis_1e-16_ohm_m2": 33.6, "resistivity_times_mean_free_path_along_worst_axis_1e-16_ohm_m2": 93.3}, "ground_state": {"method": "r²SCAN", "program": "dft", "energy_above_hull_meV_per_atom": 53, "magnetic_order": "none"}, "notes_on_the_results": {"notes": ["The plasma frequency is 2.07 eV along b, 1.34 at 4° from c and 1.11 at 4° from the normal to the bc plane, with a root mean square of 1.56. On their own k-mesh, these sums have 0.45 states per eV and atom at the Fermi level.", "The resistivity times λ is 33.6 × 10⁻¹⁶ Ω m² along b, 68.3 at 4° from c and 93.3 at 4° from the normal to the bc plane, with a harmonic mean of 54.4."]}, "run_times": {"this_property": ["r²SCAN single point with band energies, 10 runs (20 atoms, 96 k-points): from 41 s (bands at 44 k-points) to 2.8 min (bands at 996 k-points) on 16 vCPUs (Intel Xeon), summing to 18 min.", "BoltzTraP2, band interpolation and Boltzmann transport, 5 runs (20 atoms): from 2 s (9 bands, 44 irreducible k-points) to 15 s (9 bands, 1,992 irreducible k-points) on 4 vCPUs, summing to 26 s.", "Together these used 4.8 vCPU-hours."]}}